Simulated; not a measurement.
{"formula": "Ti2NbZn2", "space_group": "P-1", "property": "Bader charges", "method": {"name": "r²SCAN, with Bader's analysis of the density", "program": "our DFT code", "known_error": "In our tests on over 100 crystals, our DFT code's and VASP's mean charges of an element differed by 0.01 e in the median, and by about 0.3 e at most, in perchlorates, where our DFT code's match a calculation with all the electrons."}, "notes": ["Sites are numbered by element in the order of the structure's list, and are given only where an element's atoms differ by 0.05 e or more.", "A Bader charge is not an oxidation state: in a salt it's usually smaller, and in an alloy it also counts how the atoms share the space.", "Our own script averages the atoms' charges, and gives any maximum of the density on a bond between two like atoms of a non-metal or metalloid to those atoms.", "Electrons between the atoms, as in an electride, count as an atom's unless the density has a maximum there."], "values": {"mean_charges_e": {"Ti": 0.98, "Nb": -0.22, "Zn": -0.87}, "charges_of_unlike_sites_e": {"Zn1": -0.93, "Zn2": -0.81}, "mean_basin_volumes_Å3": {"Ti": 12.2, "Nb": 20.3, "Zn": 17.4}}, "structure": {"cell": {"a": 4.836, "b": 5.268, "c": 7.415, "alpha": 107.33, "beta": 92.28, "gamma": 115.79}, "sites": [["Ti", "2i", 0.0034, 0.3787, 0.1466], ["Ti", "2i", 0.3677, 0.3607, 0.6298], ["Nb", "2i", 0.2049, 0.9936, 0.2415], ["Zn", "2i", 0.2048, 0.7745, 0.545], ["Zn", "2i", 0.4261, 0.2249, 0.9561]], "relaxed_in": "r²SCAN", "starting_structure": "a calculated one from the Alexandria database"}, "ground_state": {"method": "r²SCAN", "program": "our DFT code", "energy_above_hull_meV_per_atom": 115, "magnetic_order": "none"}, "run_times": {"this_property": ["Our DFT code, r²SCAN single point with Bader charges (10 atoms, 540 k-points): 18 s on 16 vCPUs (AMD EPYC)."]}}